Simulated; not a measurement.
{"formula": "GeSi", "space_group": "F-43m", "property": "a dopant's or impurity's charge states, levels and formation energy", "of": {"defect": "Be on Si's site"}, "series": ["Guests on Si's site in GeSi (F-43m)", "Be on Si's site in different crystals"], "results": {"r²SCAN": {"method": {"name": "r²SCAN supercell at one k-point, searched from several starting structures in PBEsol, corrected for its size, and set against HSE06's band edges, with the energies of the states that are stable or nearly so from a larger supercell of 128 atoms at four k-points", "program": "VASP 6.6.1 for the supercells and the alignment of the band edges, and our DFT code for the host's permittivities, gap in HSE06 and competing phases, with our own scripts for the search, the relaxations and the size correction", "known_error": "As it's run here, against 16 measured levels of s and p elements on a site (12 in Si or Ge), this method was 0.09 eV off on average, or 7% of the gap (34% at worst), where guessing mid-gap is 31% off. That passed our mark. It gave no value for 2 more. The tests of the method as it's run here weren't blind: the calculation, and our rules for which values count, were refined after results on those cases had been seen, though nothing was fitted to them. Formation energies were checked only for 8 interstitial 3d metals in Si, and were 0.43 eV (16%) from measured ones on average, and mostly too low.", "formation_energies": "They are VASP's, all raised by 0.01 eV, which is our DFT code's difference from it on single points at a charge of −2, each with its own elements. That is because VASP's PAW files here are lighter."}, "values": {"host_band_gap_in_HSE06_eV": 1.09, "stable_charges": [0, -1, -2], "further_charges_may_be_stable": true, "transition_levels": [{"charges": "0/-1", "rests_on": "a hydrogen-like model with r²SCAN's band mass", "above_valence_band_eV": 0.03, "below_conduction_band_eV": 1.06, "kind": "shallow acceptor"}, {"charges": "-1/-2", "rests_on": "a hydrogen-like model with r²SCAN's band mass", "above_valence_band_eV": 0.13, "below_conduction_band_eV": 0.96, "kind": "shallow acceptor"}], "formation_energy_with_fermi_level_at_valence_band_top_eV": {"0": 1.94, "-1": 1.98, "-2": 2.11}, "formation_energy_with_fermi_level_in_mid_gap_eV": 1.01, "growth_for_these_energies": {"favours_the_defect": "most", "chemical_potentials_from_elements_at_0_K_eV": {"Be": 0.0, "Si": 0.0}, "in_equilibrium_with": ["the phases into which the crystal would decompose, in its place", "elemental Be", "elemental Si"]}}, "bader_charges": {"method": "Bader's partition of r²SCAN's density in our DFT code, on VASP's structures and spins, in units of e. They are usually much smaller than formal charges.", "by_the_cell's_charge": {"−2": {"guest": 1.49, "atom_that_it_replaces": 0.34, "nearest_neighbours": [{"element": "Ge", "count": 4, "mean_charge": -0.55, "in_the_perfect_crystal": -0.34}]}}}, "second_code": {"method": "Our DFT code repeated the stable states in r²SCAN as single points on VASP's structures and spins, with its own PAW files and its own energies of the elements. It then searched each for a lower electronic state, with the spin free and the atoms held. The structures, the band edges, any change in a larger supercell and any hydrogen-like estimate are taken from the first calculation, so those aren't checked.", "formation_energy_from_the_elements_in_mid_gap": {"VASP_eV": 1.01, "dft_eV": 1.01, "difference_as_percent": 0.7}, "search_by_charge": {"−2": "It found no state more than 0.05 eV lower."}}}, "HSE06": {"method": {"name": "HSE06 supercell at one k-point, with the atoms relaxed from where r²SCAN left them after a search in PBEsol, and corrected for its size, with r²SCAN's changes of energy in a larger supercell of 128 atoms at four k-points", "program": "Our DFT code, after the semilocal runs in VASP 6.6.1, with our own scripts for the search, the relaxations and the size correction", "known_error": "As it's run here, against 18 measured levels of s and p elements on a site (13 in Si or Ge), this method was 0.08 eV off on average, or 9% of the gap (36% at worst), and mostly too high, where guessing mid-gap is 32% off. That passed our mark. The tests of the method as it's run here weren't blind: the calculation, and our rules for which values count, were refined after results on those cases had been seen, though nothing was fitted to them."}, "values": {"host_band_gap_eV": 1.09, "stable_charges": [0, -1, -2], "further_charges_may_be_stable": true, "transition_levels": [{"charges": "0/-1", "above_valence_band_eV": null, "below_conduction_band_eV": null}, {"charges": "-1/-2", "below_conduction_band_eV": 0.66, "doubt": "Its hole may be widely spread, which in so small a cell makes it too deep"}]}}, "DD-RSH-CAM": {"method": {"name": "DD-RSH-CAM supercell at one k-point, with the atoms relaxed from where r²SCAN left them after a search in PBEsol, and corrected for its size, with r²SCAN's changes of energy in a larger supercell of 128 atoms at four k-points", "program": "Our DFT code, after the semilocal runs in VASP 6.6.1, with our own scripts for the search, the relaxations and the size correction", "known_error": "As it's run here, against 16 measured levels of s and p elements on a site (13 in Si or Ge), this method was 0.10 eV off on average, or 10% of the gap (42% at worst), and mostly too high, where guessing mid-gap is 31% off. That passed our mark. It gave no value for 2 more. The tests of the method as it's run here weren't blind: the calculation, and our rules for which values count, were refined after results on those cases had been seen, though nothing was fitted to them."}, "values": {"host_band_gap_eV": 1.01, "stable_charges": [0, -1, -2], "further_charges_may_be_stable": true, "transition_levels": [{"charges": "0/-1", "above_valence_band_eV": null, "below_conduction_band_eV": null}, {"charges": "-1/-2", "below_conduction_band_eV": 0.54, "doubt": "Its hole may be widely spread, which in so small a cell makes it too deep"}]}}}, "formation_energy_from_the_elements_in_mid_gap": {"about": "The guest comes from its element at 0 K, and any atom that it replaces returns to its own, so no compound limits their chemical potentials. The Fermi level is in the middle of HSE06's gap, and each method has its own lowest charge there. The elements have r²SCAN's structures and magnetic orders in each method, but for weak moments and moves worth under 0.05 eV, and any change that r²SCAN found in a larger supercell is added in each. Unless it's noted otherwise, the r²SCAN and rev-vdW-DF2 values are VASP's, shifted by our DFT code's difference from it on single points in r²SCAN. The HSE06 value comes from the same code and supercells as its levels, with no dispersion forces. The rev-vdW-DF2 value comes from single points in VASP on r²SCAN's structures and spins, at each charge within 0.5 eV of the lowest in r²SCAN. HSE06's and rev-vdW-DF2's formation energies haven't been checked against measurements.", "r²SCAN": {"program": "VASP, shifted towards our DFT code", "charge": -2, "energy_eV": 1.01}, "HSE06": {"program": "our DFT code", "charge": -2, "energy_eV": 1.04, "by_charge_with_fermi_level_at_valence_band_top_eV": {"−2": 2.14}}, "rev-vdW-DF2": {"program": "VASP, shifted towards our DFT code", "charge": -2, "energy_eV": 0.65}}, "explaining_quantities": {"about": "These are for the first supercell, and the charges that came out stable, except those whose energy is only an estimate. Each functional relaxes from the last one's structure, and stops once it's predicted to gain under 8 meV more (16 in r²SCAN, after its first step), so distances may be a few hundredths of an Å off its own minimum, or still the last one's. One k-point can split bonds that should be equal, by as much as 6% for a soft centre in a narrow gap, and so a splitting of that size doesn't show a real distortion. A guest's move off its site may be false too. Orbitals are Kohn–Sham ones at the supercell's one k-point, which misses the band edges, and count from that functional's own valence-band top with no correction for the cell's charge, so they aren't transition levels. The nearest atoms needn't all be bonded.", "host_band_edges_on_r²SCAN's_structure_with_the_mean_potentials_aligned": {"r²SCAN": {"valence_band_top_eV": 0.0}, "HSE06": {"valence_band_top_eV": -0.21, "conduction_band_bottom_eV": 0.89}}, "host_static_permittivity_in_r²SCAN_principal_values": [13.0, 13.0, 13.0], "r²SCAN": {"moments_and_shares": "within VASP's atomic spheres", "nearest_atoms_of_the_replaced_atom_Å": {"Ge": [2.4, 2.4, 2.41, 2.4]}, "by_charge": {"-2": {"no_atom_moved_in_this_functional": true, "nearest_atoms_Å": {"Ge": [2.21, 2.21, 2.23, 2.23]}, "guest_off_its_site_Å": 0.08, "largest_move_of_a_host_atom_Å": 0.23, "the_cell's_moment_μB": 0, "highest_filled_orbital": {"eV": 0.04, "percent_on_the_guest": 4}, "lowest_empty_orbital": {"eV": 1.27, "percent_on_the_guest": 0}}}}, "HSE06": {"moments_and_shares": "Hirshfeld's and Voronoi's, in our DFT code", "nearest_atoms_of_the_replaced_atom_Å": {"Ge": [2.4, 2.4, 2.41, 2.4]}, "by_charge": {"-1": {"nearest_atoms_Å": {"Ge": [2.23, 2.23, 2.26, 2.26]}, "guest_off_its_site_Å": 0.04, "largest_move_of_a_host_atom_Å": 0.21, "the_cell's_moment_μB": 1, "moment_on_the_guest_μB": 0.05, "highest_filled_orbital": {"eV": -0.04, "percent_on_the_guest": 4}, "lowest_empty_orbital": {"eV": 0.32, "percent_on_the_guest": 6}}, "-2": {"nearest_atoms_Å": {"Ge": [2.22, 2.22, 2.24, 2.24]}, "guest_off_its_site_Å": 0.07, "largest_move_of_a_host_atom_Å": 0.21, "the_cell's_moment_μB": 0, "highest_filled_orbital": {"eV": -0.03, "percent_on_the_guest": 5}, "lowest_empty_orbital": {"eV": 1.61, "percent_on_the_guest": 1}}}}, "DD-RSH-CAM": {"moments_and_shares": "Hirshfeld's and Voronoi's, in our DFT code", "nearest_atoms_of_the_replaced_atom_Å": {"Ge": [2.4, 2.4, 2.41, 2.4]}, "by_charge": {"-1": {"nearest_atoms_Å": {"Ge": [2.23, 2.23, 2.25, 2.25]}, "guest_off_its_site_Å": 0.05, "largest_move_of_a_host_atom_Å": 0.21, "the_cell's_moment_μB": 1, "moment_on_the_guest_μB": 0.04, "highest_filled_orbital": {"eV": -0.01, "percent_on_the_guest": 4}, "lowest_empty_orbital": {"eV": 0.39, "percent_on_the_guest": 6}}, "-2": {"no_atom_moved_in_this_functional": true, "nearest_atoms_Å": {"Ge": [2.21, 2.21, 2.23, 2.23]}, "guest_off_its_site_Å": 0.08, "largest_move_of_a_host_atom_Å": 0.23, "the_cell's_moment_μB": 0, "highest_filled_orbital": {"eV": -0.02, "percent_on_the_guest": 5}, "lowest_empty_orbital": {"eV": 1.51, "percent_on_the_guest": 1}}}}}, "structure": {"host": {"relaxed_in": "r²SCAN", "relaxed_by": "our DFT code", "cell": {"a": 5.547}, "sites": [["Ge", "4a", 0, 0, 0], ["Si", "4c", 0.25, 0.25, 0.25]], "starting_structure": "a calculated one from the Materials Project"}, "defect_in_r²SCAN": {"supercell_vectors_Å": [[-8.32, 0.0, 8.32], [0.0, 8.32, 8.32], [-8.32, 8.32, 0.0]], "the_16_nearest_atoms_from_the_guest_by_charge_Å": {"-2": [["Ge", -1.3, 1.2, 1.32], ["Ge", 1.33, 1.2, -1.3], ["Ge", -1.25, -1.37, -1.24], ["Ge", 1.26, -1.35, 1.25], ["Si", 0.07, 2.67, -2.74], ["Si", -2.74, 2.67, 0.06], ["Si", -0.04, 2.67, 2.76], ["Si", 2.76, 2.67, -0.04], ["Si", -2.72, -0.13, -2.72], ["Si", 2.74, -0.13, 2.73], ["Si", -2.75, -0.05, 2.77], ["Si", 2.77, -0.05, -2.75], ["Si", -0.02, -2.81, -2.73], ["Si", -2.73, -2.81, -0.02], ["Si", 0.04, -2.81, 2.74], ["Si", 2.75, -2.81, 0.04]]}}}, "notes": {"on all the methods": ["Charges from 0 to −2 were calculated, in a supercell of 54 atoms whose images lie 11.8 Å apart. There, at one mean-value k-point, away from Γ, VASP relaxed twelve defect structures with PBEsol, and then, with r²SCAN, the best at each charge that the defect held. A relaxation stops, often at its first step in the second functional, once it is predicted to gain under 4 meV more in the first or 8 meV in the second (16 after its first step), and that gain is counted. One that runs out of steps may have up to 50 meV left. The size correction (after Kumagai and Oba) uses a static permittivity of 13.0. Of the structures in PBEsol, 4 began from random distortions, at a charge of −2. Where PBEsol left other forms near the best there, the lowest few were relaxed in r²SCAN too. That stage found no clearly lower state that is counted.", "Only the nearest neighbours are listed, so longer bonds may be left out.", "Every value leaves out spin–orbit coupling, which in r²SCAN narrows the host's gap by 0.06 eV (7%).", "The host was relaxed with its symmetry kept. On a coarser k-mesh that both codes took, VASP's gap with the supercell's PAW files differs from our DFT code's in HSE06 by +0.009 eV (+0.9%), and in DD-RSH-CAM by +0.058 eV (+5.8%). The conduction-band bottom is set by our DFT code's gap, so depths below it from VASP's cells would change by as much against VASP's own.", "DD-RSH-CAM's share of exact exchange comes from the electronic permittivity in r²SCAN, and wasn't made self-consistent. Fitted to the screening in the random-phase approximation on r²SCAN's bands, its inverse range is 1.22 Å⁻¹.", "The search can still miss a lower structure. In 91 settled defects of a random sample, twelve further random starting structures at each charge that they held lowered the least energy at some Fermi level by over 0.1 eV in 11, in r²SCAN's first supercell. The median of those falls was 0.4 eV (17% of the gap), and the largest 1.9 eV. Counting unstable charges too, 27 of 424 states fell by over 0.1 eV. This record's values include no such further random structures.", "To scale any error here, 0.1 eV is 9.1% of this crystal's gap in HSE06. The tests and other runs of ours that the methods' notes cite mostly used earlier builds of the programs."], "on r²SCAN": ["Aligned by the mean electrostatic potential, HSE06's valence-band top lies 0.21 eV below r²SCAN's, and its conduction-band bottom 0.11 eV above r²SCAN's, whose gap is 0.78 eV with the supercell's settings. Unless it is said below, a deep level stays put while those edges move, so its depth changes by that edge's shift.", "With r²SCAN, VASP also relaxed the states that are stable or nearly so in a larger supercell, of 128 atoms whose images lie 15.7 Å apart, and corrected them likewise. That changed their energies by +0.02 eV at −2. In that cell they and the perfect crystal were last relaxed with four k-points in place of one, which by itself changed their energies by up to 0.01 eV. The results include those changes, while the structures are the first cell's. Any other charge takes the change of the nearest one that was repeated. Counting from the valence-band top, the first cell alone gave (0/−1) shallow, about 0.032 eV from the valence-band top by a hydrogen-like model; (−1/−2) shallow, about 0.13 eV from the valence-band top by a hydrogen-like model.", "The level (0/−1) is shallow: no deeper state of its hole was found by a search that began in PBEsol, and a hydrogen-like model with a calculated band mass of 0.4 free-electron masses binds it by roughly 0.032 eV. The level (−1/−2) is shallow: no deeper state of its hole was found by a search that began in PBEsol, and a hydrogen-like model with a calculated band mass of 0.4 free-electron masses binds it by roughly 0.13 eV.", "At a charge of −2, it has 4 Ge at 2.22 Å, where Si had 4 Ge at 2.40 Å.", "These energies put the crystal 14 meV per atom above its competing phases of other formulas, which is within the functional's error, so it is taken as level with them, which narrows the chemical potentials' range or fixes them.", "No run was made at a positive charge, since the search stops where PBEsol shows no level of the defect's own for more holes, so such a state isn't ruled out.", "With the Fermi level less than 0.04 eV below the conduction-band bottom its energy is below zero, so it would form until it had pushed the Fermi level back.", "The chemical potentials rest on energies at 0 K in r²SCAN, by our DFT code, of the elements, the host and any competing phases, each relaxed within its symmetry and searched for lower magnetic states in small cells. Those phases were picked from lists of known and predicted crystals by earlier calculations and learned potentials' estimates, so one may have been missed. Unmeasured cells that seem to be only the host with a little of the guest weren't counted."], "on HSE06": ["Our DFT code then relaxed the perfect cell and two of the defect's structures in HSE06, on the same lattice. The perfect cell's atoms hardly moved. The valence-band top is the perfect cell's highest level, moved by HSE06's step from its k-point to the true top, and the gap of 1.1 eV is HSE06's by our DFT code.", "A carrier is widely spread in the hybrid. In so small a cell such a hole's exchange with itself and the size correction tend to make its level too deep, and it may really be shallow.", "At each structure's end our DFT code searched for a lower electronic state, with the net spin free. The atoms were held in that search, so it can miss a state that is lower only once they have moved. For the states that count it found none more than 0.03 eV lower.", "With r²SCAN, VASP also relaxed the states that are stable or nearly so in a larger supercell, of 128 atoms whose images lie 15.7 Å apart, and corrected them likewise. That changed their energies by +0.02 eV at −2. In that cell they and the perfect crystal were last relaxed with four k-points in place of one, which by itself changed their energies by up to 0.01 eV. HSE06 wasn't run in that cell, and its energies at those charges are given the same changes. Any other charge takes the change of the nearest one that was repeated.", "As the Fermi level rises through the gap, the defect's charge goes from 0 to −1, then −2. (0/−1) isn't settled: at a charge of 0, a further hole may well be held like the one before it, but this method can't show by how much. (−1/−2) lies 0.44 eV above the valence-band top and 0.66 eV below the conduction-band bottom. It isn't known whether the defect can turn positive.", "Counting from the valence-band top, the study from r²SCAN's energies, in the same gap, has (0/−1) shallow, about 0.032 eV from the valence-band top by a hydrogen-like model; (−1/−2) shallow, about 0.13 eV from the valence-band top by a hydrogen-like model.", "At a charge of −2, it has 4 Ge at 2.23 Å, where Si had 4 Ge at 2.40 Å. At a charge of −1, with one unpaired electron and 36% of the atoms' spin on three Ge, one Be and two Si, it has 4 Ge at 2.23 to 2.26 Å, where Si had 4 Ge at 2.40 Å.", "The defect's own relaxation in HSE06 gained 0.02 eV at −1 and 0.01 eV at −2. At a charge of −1 a carrier has a wide orbital, which in so small a cell gains up to 0.11 eV too much by exchange with itself, so it may be bound that much less.", "The following capture's numbers are only for information, and aren't settled, since a carrier has a wide orbital, which so small a cell confines. At a charge of −1 the defect can capture an electron from the conduction-band bottom, which frees 0.66 eV. The atoms then move, by 0.6 amu^½ Å in mass-weighted distance, and give 0.07 eV to phonons, so the emission peaks at 0.59 eV. They relax too little within the cell for the phonons' energy to be told from noise, but by a classical estimate the band is 0.14 eV wide at half its height at 300 K. As it came, that energy is 49 meV, for a Huang–Rhys factor of 1.4, which is only for information. The two states' parabolas cross 1.3 eV up, which is the classical barrier to capture without light. Any error in HSE06's gap passes into these energies."], "on DD-RSH-CAM": ["Our DFT code then relaxed the perfect cell and two of the defect's structures in DD-RSH-CAM, on the same lattice. The perfect cell's atoms hardly moved. The valence-band top is the perfect cell's highest level, moved by DD-RSH-CAM's step from its k-point to the true top, and the gap of 1.0 eV is DD-RSH-CAM's by our DFT code. DD-RSH-CAM's share of exact exchange falls from 100% at short range to 8% at long range, which is the inverse of the crystal's electronic permittivity, and is half way between at 0.4 Å.", "A carrier is widely spread in the hybrid. In so small a cell such a hole's exchange with itself and the size correction tend to make its level too deep, and it may really be shallow.", "At each structure's end our DFT code searched for a lower electronic state, with the net spin free. The atoms were held in that search, so it can miss a state that is lower only once they have moved. For the states that count it found none more than 0.03 eV lower.", "With r²SCAN, VASP also relaxed the states that are stable or nearly so in a larger supercell, of 128 atoms whose images lie 15.7 Å apart, and corrected them likewise. That changed their energies by +0.02 eV at −2. In that cell they and the perfect crystal were last relaxed with four k-points in place of one, which by itself changed their energies by up to 0.01 eV. DD-RSH-CAM wasn't run in that cell, and its energies at those charges are given the same changes. Any other charge takes the change of the nearest one that was repeated.", "As the Fermi level rises through the gap, the defect's charge goes from 0 to −1, then −2. (0/−1) isn't settled: at a charge of 0, a further hole may well be held like the one before it, but this method can't show by how much. (−1/−2) lies 0.47 eV above the valence-band top and 0.54 eV below the conduction-band bottom. It isn't known whether the defect can turn positive.", "Counting from the valence-band top, the study from r²SCAN's energies, in HSE06's gap of 1.1 eV, has (0/−1) shallow, about 0.032 eV from the valence-band top by a hydrogen-like model; (−1/−2) shallow, about 0.13 eV from the valence-band top by a hydrogen-like model.", "At a charge of −2, it has 4 Ge at 2.22 Å, where Si had 4 Ge at 2.40 Å. At a charge of −1, with one unpaired electron and 33% of the atoms' spin on three Ge, one Be and two Si, it has 4 Ge at 2.23 to 2.25 Å, where Si had 4 Ge at 2.40 Å.", "The defect's own relaxation in DD-RSH-CAM gained 0.01 eV at −1 and 0.00 eV at −2. At a charge of −1 a carrier has a wide orbital, which in so small a cell gains up to 0.14 eV too much by exchange with itself, so it may be bound that much less.", "The following capture's numbers are only for information, and aren't settled, since a carrier has a wide orbital, which so small a cell confines. At a charge of −1 the defect can capture an electron from the conduction-band bottom, which frees 0.54 eV. The atoms then move, by 0.8 amu^½ Å in mass-weighted distance, and give 0.07 eV to phonons, so the emission peaks at 0.47 eV. They relax too little within the cell for the phonons' energy to be told from noise, but by a classical estimate the band is 0.14 eV wide at half its height at 300 K. As it came, that energy is 50 meV, for a Huang–Rhys factor of 1.4, which is only for information. The two states' parabolas cross 0.78 eV up, which is the classical barrier to capture without light. Any error in DD-RSH-CAM's gap passes into these energies."]}, "run_times": ["HSE06 single point, with a search for lower states, in our DFT code (54 atoms): 113 s on 8 vCPUs (AMD EPYC).", "HSE06 relaxation, with a search for lower states, in our DFT code, 3 runs (54 atoms): 66 to 285 s each on 8 vCPUs (AMD EPYC, Intel Xeon).", "HSE06 band edges of the host in our DFT code (2 atoms): 5 s on 16 vCPUs (AMD EPYC).", "DD-RSH-CAM single point, with a search for lower states, in our DFT code (54 atoms): 104 s on 8 vCPUs (AMD EPYC).", "DD-RSH-CAM relaxation, with a search for lower states, in our DFT code, 3 runs (54 atoms): 64 to 360 s each on 8 vCPUs (AMD EPYC, Intel Xeon).", "DD-RSH-CAM band edges of the host in our DFT code (2 atoms): 7 s on 16 vCPUs (AMD EPYC).", "HSE06 single point, with a search for lower states, in our DFT code (54 atoms): 14 s on one H200.", "DD-RSH-CAM single point, with a search for lower states, in our DFT code (54 atoms): 18 s on one H100.", "HSE06 single point of a reference in our DFT code, 2 runs (2 atoms): 7 to 12 s each on 8 vCPUs (AMD EPYC).", "r²SCAN single point, with a search for lower states, in our DFT code, 2 runs (54 atoms): 35 to 48 s each on 8 vCPUs (AMD EPYC, Intel Xeon).", "r²SCAN single point of a reference in our DFT code, 2 runs (2 atoms): 2 to 3 s each on 8 vCPUs (AMD EPYC)."]}